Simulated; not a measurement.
{"formula": "C16H17NO4SZn", "space_group": "P2_1", "property": "electric field gradients and quadrupole couplings", "method": {"name": "r²SCAN+rVV10", "program": "dft", "known_error": "In our tests on 74 crystals, 83 quadrupole couplings of various elements lay typically 10% from the measured ones, and within 25% four times in five, though small ones can be far off."}, "notes": ["The gradients are for atoms at rest. Vzz is the tensor's principal value of largest size. A coupling is the size of eQVzz/h, for the isotope's tabulated quadrupole moment Q (Stone, IAEA, INDC(NDS)-0833, 2021). A site's number counts its element's sites in the structure's order.", "Our tests had no ²H, and no ¹⁴N in a molecule. Where water or a CH₃, NH₃ or NH₄ group turns, a measured coupling is an average, and can be far smaller.", "The remaining notes are on the crystal's structure and ground state.", "The gap in r²SCAN+rVV10 is typically 20 to 30% too narrow, by our tests."], "caution": "Some of these results are doubtful; see the notes after them.", "values": {"sites": {"N": {"Vzz_1e21_V_per_m2": -4.77, "asymmetry": 0.68, "Vzz_axis": "at 52° to its shortest bond (to C)", "isotope": "14N", "quadrupole_coupling_size_MHz": 2.36, "highest_NQR_line_MHz": 2.16}, "H1": {"Vzz_1e21_V_per_m2": 2.92, "asymmetry": 0.09, "isotope": "2H", "quadrupole_coupling_size_MHz": 0.202, "highest_NQR_line_MHz": 0.156}, "H2": {"Vzz_1e21_V_per_m2": 2.67, "asymmetry": 0.09, "isotope": "2H", "quadrupole_coupling_size_MHz": 0.184, "highest_NQR_line_MHz": 0.142}, "H3": {"Vzz_1e21_V_per_m2": 2.84, "asymmetry": 0.05, "isotope": "2H", "quadrupole_coupling_size_MHz": 0.196, "highest_NQR_line_MHz": 0.15}, "H4": {"Vzz_1e21_V_per_m2": 2.6, "asymmetry": 0.05, "isotope": "2H", "quadrupole_coupling_size_MHz": 0.18, "highest_NQR_line_MHz": 0.137}, "H5": {"Vzz_1e21_V_per_m2": 2.77, "asymmetry": 0.05, "isotope": "2H", "quadrupole_coupling_size_MHz": 0.191, "highest_NQR_line_MHz": 0.146}, "H6": {"Vzz_1e21_V_per_m2": 2.8, "asymmetry": 0.03, "isotope": "2H", "quadrupole_coupling_size_MHz": 0.193, "highest_NQR_line_MHz": 0.147}, "H7": {"Vzz_1e21_V_per_m2": 2.75, "asymmetry": 0.03, "isotope": "2H", "quadrupole_coupling_size_MHz": 0.19, "highest_NQR_line_MHz": 0.144}, "H8": {"Vzz_1e21_V_per_m2": 2.85, "asymmetry": 0.06, "isotope": "2H", "quadrupole_coupling_size_MHz": 0.197, "highest_NQR_line_MHz": 0.151}, "H9": {"Vzz_1e21_V_per_m2": 2.56, "asymmetry": 0.04, "isotope": "2H", "quadrupole_coupling_size_MHz": 0.177, "highest_NQR_line_MHz": 0.134}, "H10": {"Vzz_1e21_V_per_m2": 2.81, "asymmetry": 0.04, "isotope": "2H", "quadrupole_coupling_size_MHz": 0.194, "highest_NQR_line_MHz": 0.147}, "H11": {"Vzz_1e21_V_per_m2": 2.84, "asymmetry": 0.02, "isotope": "2H", "quadrupole_coupling_size_MHz": 0.196, "highest_NQR_line_MHz": 0.148}, "H12": {"Vzz_1e21_V_per_m2": 2.87, "asymmetry": 0.07, "isotope": "2H", "quadrupole_coupling_size_MHz": 0.199, "highest_NQR_line_MHz": 0.152}, "H13": {"Vzz_1e21_V_per_m2": 2.75, "asymmetry": 0.04, "isotope": "2H", "quadrupole_coupling_size_MHz": 0.19, "highest_NQR_line_MHz": 0.144}, "H14": {"Vzz_1e21_V_per_m2": 2.78, "asymmetry": 0.04, "isotope": "2H", "quadrupole_coupling_size_MHz": 0.192, "highest_NQR_line_MHz": 0.146}, "H15": {"Vzz_1e21_V_per_m2": 2.84, "asymmetry": 0.06, "isotope": "2H", "quadrupole_coupling_size_MHz": 0.196, "highest_NQR_line_MHz": 0.15}, "H16": {"Vzz_1e21_V_per_m2": 2.81, "asymmetry": 0.05, "isotope": "2H", "quadrupole_coupling_size_MHz": 0.194, "highest_NQR_line_MHz": 0.148}, "H17": {"Vzz_1e21_V_per_m2": 2.79, "asymmetry": 0.04, "isotope": "2H", "quadrupole_coupling_size_MHz": 0.193, "highest_NQR_line_MHz": 0.146}, "Zn": {"Vzz_1e21_V_per_m2": 5.39, "asymmetry": 0.79, "isotope": "67Zn", "quadrupole_coupling_size_MHz": 15.9, "highest_NQR_line_MHz": 4.35}, "C1": {"Vzz_1e21_V_per_m2": 3.64, "asymmetry": 0.38}, "C2": {"Vzz_1e21_V_per_m2": 2.43, "asymmetry": 0.28}, "C3": {"Vzz_1e21_V_per_m2": 3.97, "asymmetry": 0.42}, "C4": {"Vzz_1e21_V_per_m2": 3.27, "asymmetry": 0.05}, "C5": {"Vzz_1e21_V_per_m2": 2.27, "asymmetry": 0.39}, "C6": {"Vzz_1e21_V_per_m2": 0.53, "asymmetry": 0.75}, "C7": {"Vzz_1e21_V_per_m2": 2.86, "asymmetry": 0.22}, "C8": {"Vzz_1e21_V_per_m2": 2.34, "asymmetry": 0.13}, "C9": {"Vzz_1e21_V_per_m2": 2.92, "asymmetry": 0.08}, "C10": {"Vzz_1e21_V_per_m2": 1.1, "asymmetry": 0.24}, "C11": {"Vzz_1e21_V_per_m2": 3.22, "asymmetry": 0.82}, "C12": {"Vzz_1e21_V_per_m2": 2.38, "asymmetry": 0.14}, "C13": {"Vzz_1e21_V_per_m2": 2.75, "asymmetry": 0.42}, "C14": {"Vzz_1e21_V_per_m2": 2.42, "asymmetry": 0.44}, "C15": {"Vzz_1e21_V_per_m2": 3.57, "asymmetry": 0.27}, "C16": {"Vzz_1e21_V_per_m2": 2.31, "asymmetry": 0.19}, "O1": {"Vzz_1e21_V_per_m2": -11.4, "asymmetry": 0.53, "isotope": "17O", "quadrupole_coupling_size_MHz": 7.05, "highest_NQR_line_MHz": 2.02}, "O2": {"Vzz_1e21_V_per_m2": -11.2, "asymmetry": 0.96, "isotope": "17O", "quadrupole_coupling_size_MHz": 6.94, "highest_NQR_line_MHz": 1.85}, "O3": {"Vzz_1e21_V_per_m2": -12.6, "asymmetry": 0.93, "isotope": "17O", "quadrupole_coupling_size_MHz": 7.81, "highest_NQR_line_MHz": 2.09}, "O4": {"Vzz_1e21_V_per_m2": 17.1, "asymmetry": 0.17, "isotope": "17O", "quadrupole_coupling_size_MHz": 10.6, "highest_NQR_line_MHz": 3.15}, "S": {"Vzz_1e21_V_per_m2": -21.2, "asymmetry": 0.46, "isotope": "33S", "quadrupole_coupling_size_MHz": 35.6, "highest_NQR_line_MHz": 18.4}}}, "structure": {"cell": {"a": 9.503, "b": 7.559, "c": 11.45, "beta": 107.6}, "sites": [["N", "2a", 0.0227, -0.001, 0.281], ["H", "2a", -0.0189, 0.092, 0.9433], ["H", "2a", 0.0336, 0.5643, 0.8993], ["H", "2a", 0.0252, 0.1445, 0.7495], ["H", "2a", 0.1335, 0.7034, 0.7745], ["H", "2a", 0.1371, 0.4017, 0.4379], ["H", "2a", 0.1689, 0.3029, 0.3056], ["H", "2a", 0.2246, 0.3528, 0.6846], ["H", "2a", 0.2541, 0.0414, 0.7105], ["H", "2a", 0.2481, 0.515, 0.3623], ["H", "2a", 0.2641, 0.418, 0.8393], ["H", "2a", 0.3411, 0.5382, 0.7404], ["H", "2a", 0.4362, 0.8667, 0.8708], ["H", "2a", 0.3975, 0.1603, 0.2998], ["H", "2a", 0.4278, 0.6745, 0.5814], ["H", "2a", 0.4814, 0.6698, 0.2697], ["H", "2a", 0.5108, 0.7238, 0.0663], ["H", "2a", 0.4942, 0.3688, 0.3386], ["Zn", "2a", 0.168, 0.9346, 0.4403], ["C", "2a", 0.0479, 0.9971, 0.1757], ["C", "2a", 0.0824, 0.0414, 0.9314], ["C", "2a", 0.0849, 0.6615, 0.5833], ["C", "2a", 0.1069, 0.0728, 0.8204], ["C", "2a", 0.1096, 0.5896, 0.7124], ["C", "2a", 0.1712, 0.9209, 0.1479], ["C", "2a", 0.1861, 0.9488, 0.0268], ["C", "2a", 0.2156, 0.3845, 0.3865], ["C", "2a", 0.2364, 0.0147, 0.7978], ["C", "2a", 0.2437, 0.4669, 0.746], ["C", "2a", 0.2809, 0.8212, 0.2369], ["C", "2a", 0.3134, 0.8818, 0], ["C", "2a", 0.3367, 0.9182, 0.8866], ["C", "2a", 0.4006, 0.7469, 0.2014], ["C", "2a", 0.4166, 0.778, 0.0892], ["C", "2a", 0.4692, 0.2416, 0.3726], ["O", "2a", 0.0256, 0.1137, 0.5019], ["O", "2a", 0.1843, 0.7662, 0.5726], ["O", "2a", 0.279, 0.7931, 0.3474], ["O", "2a", 0.3368, 0.1028, 0.5235], ["S", "2a", 0.3786, 0.2846, 0.4855]], "relaxed_in": "r²SCAN+rVV10", "starting_structure": "a measured one from the Crystallography Open Database"}, "ground_state": {"method": "r²SCAN+rVV10", "program": "dft", "energy_above_hull_meV_per_atom": 194, "magnetic_order": "none"}, "notes_on_the_results": {"notes": ["By Löwdin's projections, N's p orbital along the axis of Vzz holds 1.54 electrons, and the two across it 1.25 each on average. These counts move charge from anions to cations, so they compare only between sites with like neighbours, and to about 0.03 electron. In our tests such counts followed large changes of a gradient, but not always those of about 10%.", "Where the asymmetry is near 1, Vzz's sign and axis say little.", "The remaining notes are on the crystal's structure and ground state.", "Its volume ends 6% smaller than in the measured structure from which it began. The calculation leaves out thermal and zero-point expansion."]}, "run_times": {"this_property": ["r²SCAN+rVV10 single point with electric field gradients (80 atoms, 54 k-points): 47 s on 16 vCPUs (AMD EPYC).", "r²SCAN+rVV10 single point (80 atoms, 54 k-points): 69 s on 16 vCPUs (AMD EPYC).", "Together these used 31 vCPU-minutes."]}}